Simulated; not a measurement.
{"formula": "Ba2Au4GaSn3", "space_group": "P-4m2", "property": "optical response and colour of a metal", "method": {"name": "r²SCAN", "program": "dft", "known_error": "In our tests on 21 metals, its reflectance near 633 nm missed the measured one by 4 percentage points in the median, but by 19 to 28 in copper, TiN and AuAl₂, and in an earlier test by 38 in VN."}, "notes": ["The spectrum is that of independent particles, without local fields or spin–orbit coupling. The free electrons' damping isn't calculated, but taken as 0.1 eV. The transitions between bands are smeared by 0.1 eV, and their lifetimes, which would smooth peaks and dips, are left out.", "A reflectance is a flat surface's at normal incidence, and the colour is that of its mirror reflection in daylight. They and ε are means over polarisations. The film is free-standing and has that mean ε, and the sunlight is AM1.5G. The sphere is far smaller than the wavelength, and a value for a range is a mean over photon energy.", "r²SCAN puts the filled d bands of Au too high, so any transitions from them begin too low, in a true metal by some tenths of an eV.", "The lowest plasmon is taken as the first energy at which ε₁ rises through zero with an ε₂ under 2, or under 5 if that zero is sharp. The strongest peak of energy loss can lie far higher. Over 8 eV ε₁ often grazes zero, so the plasmon can be many eV wide, and another zero could have counted. Its energy hasn't been tested against measurement."], "values": {"unscreened_plasma_energy_of_free_electrons_eV": 4.84, "least_unscreened_plasma_energy_over_polarisations_eV": 3.89, "polarisation_of_plasmon_and_onset": "across c", "lowest_plasmon_eV": 10.83, "interband_onset_eV": null, "reflectance_percent": {"450 nm": 49, "550 nm": 55, "633 nm": 57, "650 nm": 57}, "permittivity_at_633_nm": {"ε1": -4.9, "ε2": 17}, "interband_ε2": {"0.5 eV": 44, "0.75 eV": 30, "1 eV": 22, "1.25 eV": 21, "1.5 eV": 22, "2 eV": 17, "3 eV": 9.4, "5 eV": 6.2}, "plasmonic_quality_−ε1/ε2_at_633_nm": 0.29, "colour_CIELAB": {"L*": 79, "a*": 1, "b*": 6, "C*": 6}, "sunlight_absorbed_by_an_opaque_piece_percent": 39, "daylight_through_a_10_nm_film_percent": 31, "width_of_hyperbolic_range_eV": 0.0, "absorption_of_a_small_sphere_in_water_um2_per_um3": {"400 to 700 nm": 21, "700 to 1350 nm": 6.5}, "mean_interband_ε2_from_800_to_2500_nm": 26}, "structure": {"cell": {"a": 4.806, "c": 11.062}, "sites": [["Ba", "2g", 0, 0.5, 0.2486], ["Au", "1a", 0, 0, 0], ["Au", "1b", 0.5, 0.5, 0], ["Au", "2g", 0, 0.5, 0.6214], ["Ga", "1c", 0.5, 0.5, 0.5], ["Sn", "1d", 0, 0, 0.5], ["Sn", "2g", 0, 0.5, 0.8717]], "relaxed_in": "r²SCAN", "starting_structure": "a calculated one from the Alexandria database"}, "ground_state": {"method": "r²SCAN", "program": "dft", "energy_above_hull_meV_per_atom": 4, "magnetic_order": "none"}, "notes_on_the_results": {"notes": ["The free electrons' plasma energy is 4.84 eV (5.3 across c and 3.9 along c). The plasmon is given for light polarised across c, where the crystal conducts best. With the transitions between bands, the lowest plasmon lies at 10.83 eV, where that polarisation's ε₁ rises through zero and ε₂, with the free electrons' part, is 1.2.", "For light polarised across c, the ε₂ of the transitions between bands is already over 1 at 0.3 eV, the lowest energy that is looked at, so no onset is given. A clear window, in which it stays under 1 just above the plasmon, is looked for only where the plasmon lies under 5 eV.", "At 633 nm, depending on the polarisation, it reflects 59% across c and 53% along c, a contrast of 6 points.", "The absorption of a small sphere of it in water has no strong, clear peak between 0.5 and 5 eV, but rises to 69 μm² per μm³ by 5 eV. The sphere's plasmon needs ε₁ near −3.5 and a small ε₂.", "From 2.60 eV to 4.29 eV, ε₁ is negative for one polarisation and positive for another. But to count as hyperbolic it has to be larger in size than ε₂ in both, and no such range is 0.05 eV wide. Within that stretch it comes nearest at 4.16 eV, where ε is −1.0 + 5.1i across c and 0.85 + 8.2i along c."]}, "run_times": {"this_property": ["r²SCAN single point with independent-particle optics (10 atoms, 256 k-points, 128-point k-mesh for the optics, 159 bands, k·p interpolation between the k-points): 1.9 min on 4 vCPUs (AMD EPYC)."]}}